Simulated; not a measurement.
{"material": "amorphous Sn₆₃Zn₁₉Si₁₀Ga₈ oxide", "family": "amorphous oxide semiconductors", "design": {"base": "Sn", "second": "Si", "second_percent": 10, "third": "Ga", "third_percent": 8, "fourth": "Zn", "fourth_percent": 19}, "nominal_atomic_percent": {"Ga": 2.89, "O": 63.9, "Si": 3.61, "Sn": 22.74, "Zn": 6.86}, "method": "The learned potential PET-MAD-S 1.6 cooled 6 melts of about 101 atoms (starting temperature 3300 to 3700 K) at 73 to 81 K/ps, with its pressure corrected to DFT's, to 45% of their starting temperature, and then to 300 K in a few ps. r²SCAN+rVV10 then relaxed each glass's atoms and volume at 0 K. Springs kept the hot anions from pairing. So fast a quench leaves more disorder than a real glass has, and the composition may really crystallise or unmix. VASP then calculated the cells in r²SCAN+rVV10 at one k-point, without spin. A cell counts as relaxed if no force is over 0.15 eV/Å. A learned potential proposes how the ions follow a strain or a field, and directions in which it slides are pinned. That can leave one cell's modulus a fifth too high. The moduli are Voigt's averages, an upper bound. Neighbours are counted within 1.32 times the cation's usual distance to its three nearest anions, and their means are over the cations. The mean bond length averages each kind of bond's median. The formation energy is from the elements' crystals and molecules, whose runs had their own cutoff and k-meshes, with no correction. The electrons' responses are plain r²SCAN's. ε∞ is from our DFT code, by perturbation theory on a 3×3×3 mesh, with the cells as VASP had relaxed them. The ions' part of κ is VASP's, with Born charges from a finite field at one k-point. The spectrum is VASP's, of independent electrons on a 3×3×3 mesh, with the empty bands raised by HSE06's shift. Tauc's line is fitted where α is 30,000 to 200,000 per cm, and no gap is given where it ends well below the cells' lowest transitions. The index is at 633 nm, from our DFT code's ε∞, with that spectrum's dispersion.", "check_against_measurements": {"summary": "Against measurements on dense films and bulk glasses of oxides and oxynitrides, this method's mean error, and its root-mean-square error in a change, were: density 1% low and 5% (45 cases); Young's modulus 18% low and 21% (29 cases); index 1% high and 3% (34 cases); dielectric constant κ 3% low and 37% (76 cases); Tauc gap 13% low and 23% (31 cases, and 1 with no value). Over amorphous materials of all sorts, they were 1% high and 2% for 50 bond lengths, and 1% high and 13% for 53 coordination numbers. No formation energy or thermal conductivity was compared. Those cases had ε∞ from VASP's finite field at one k-point, so the index and κ with our DFT code's ε∞ haven't been compared with measurements.", "properties": {"density": {"bar": "met", "least_change_taken_as_resolved": "12%"}, "Young's modulus": {"bar": "missed, with an error in a change of 21% (23% among films), against a bar of 11% and 64% for predicting no change", "least_change_taken_as_resolved": "26%"}, "refractive index": {"bar": "missed, with an error in a change of 4.1% among films, against a bar of 3.5% and 19% for predicting no change", "least_change_taken_as_resolved": "7%"}, "dielectric constant κ": {"bar": "missed, with an error in a change of 37% (45% among films), against a bar of 15% and 90% for predicting no change", "least_change_taken_as_resolved": "57%"}, "mean bond length": {"bar": "missed, with an error in a change of 2.7% among films, against a bar of 2% and 22% for predicting no change", "least_change_taken_as_resolved": "4%"}, "mean coordination number": {"bar": "missed, with an error in a change of 13% (15% among films), against a bar of 10% and 69% for predicting no change", "least_change_taken_as_resolved": "17%"}}}, "density_g_per_cm3": {"mean": 5.968, "standard_error": 0.07, "cells": 6}, "youngs_modulus_gpa": {"mean": 114.543, "standard_error": 4.763, "cells": 6}, "refractive_index": {"mean": 2.05, "standard_error": 0.005, "cells": 4}, "static_dielectric_constant": {"mean": 13.514, "standard_error": 0.516, "cells": 4}, "tauc_gap_ev": {"mean": 2.46, "standard_error": 0.062, "cells": 4}, "mean_coordination": {"mean": 5.317, "standard_error": 0.047, "cells": 6}, "mean_bond_length_angstrom": {"mean": 2.01, "standard_error": 0.003, "cells": 6}, "formation_energy_ev_per_atom": {"mean": -1.857, "standard_error": 0.006, "cells": 6}, "reuss_lower_bound_on_youngs_modulus_gpa": 98.695, "neighbours": {"Ga": {"O": {"number": 4.722, "median_distance_angstrom": 1.916}}, "O": {"Ga": {"number": 0.22, "median_distance_angstrom": 1.916}, "Si": {"number": 0.236, "median_distance_angstrom": 1.633}, "Sn": {"number": 2.06, "median_distance_angstrom": 2.063}, "Zn": {"number": 0.487, "median_distance_angstrom": 2.011}}, "Si": {"O": {"number": 4.136, "median_distance_angstrom": 1.633}}, "Sn": {"O": {"number": 5.803, "median_distance_angstrom": 2.063}}, "Zn": {"O": {"number": 4.585, "median_distance_angstrom": 2.011}}}, "spectrum": {"note": "Near and below the gap it includes the defect states that so fast a quench leaves.", "photon_energy_ev": [1.5, 2.0, 2.5, 3.0, 3.5, 4.0, 4.5, 5.0, 5.5], "epsilon_2": [0.0, 0.0, 0.037, 0.155, 0.343, 0.727, 0.95, 1.175, 1.368]}, "notes_on_the_results": {"remarks": ["HSE06's highest filled and lowest empty levels at Γ, which may be a defect's, lie 2.44, 2.37, 2.47, 2.28 eV apart in the cells. It puts the six levels on each side of the gap 1.17 eV further apart, on average, than r²SCAN does.", "Tauc's line is fitted to the cells' mean r²SCAN spectrum of independent electrons, raised by that much, where α is 30,000 to 200,000 cm⁻¹. α first reaches 10,000 cm⁻¹ at 3.00 eV and 100,000 cm⁻¹ at 4.55 eV.", "The cells' own indices are 2.047, 2.037, 2.061, 2.056, and those cells' mean density is 5.991 g/cm³."]}, "run_times": ["r²SCAN response to a field in our DFT code, 4 runs (100 to 102 atoms): 28 to 46 s each on one H100."]}